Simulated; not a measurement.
{"formula": "Ni2Zn5", "space_group": "P4/mbm", "property": "relaxed structure and formation energy", "method": {"name": "r²SCAN", "program": "dft", "known_error": "On alloys and other crystals with few anions or none in our tests, it missed measured formation enthalpies by 0.05 eV per atom and volumes by 1.5% on average. Its competing phases and elements may have used any of our builds. Put on one zero, their energies agreed within 0.13 meV per atom in nine of ten, but about one magnetic run in fifty ended in another state."}, "notes": ["A learned potential took the relaxation's first steps, and DFT finished it. No distortion of lower symmetry was looked for, except any that an order of spins or orbitals brings, so the crystal may be unstable against one.", "The hull is built from a list of measured and predicted phases of these elements, in the same method. Most of those were relaxed by a learned potential and then loosely by DFT, which in a few left the potential's cell as it was.", "In our tests the cohesive energies of 22 transition metals missed by 0.4 eV per atom on average, and a compound carries its elements' errors in proportion.", "The states at the Fermi level are averaged over about 0.1 eV.", "A label such as Zn1 counts that element's sites, in the structure's order.", "The formation energy is relative to ferromagnetic fcc Ni and hcp Zn.", "Our list of phases has no other structure of this formula, so none was compared."], "values": {"formation_energy_eV_per_atom": -0.168, "energy_above_hull_meV_per_atom": 43, "cohesive_energy_eV_per_atom": 2.55, "band_gap_eV": 0.0, "states_at_fermi_level_per_eV_per_atom": 0.37, "unenhanced_sommerfeld_coefficient_mJ_per_K2_per_mol_of_atoms": 0.86, "density_g_per_cm3": 8.04, "volume_Å3_per_atom": 13.11, "magnetic_order": "none", "dimensions_of_bonding": 3, "is_polar": false, "nearest_neighbours_Å": {"Ni–Zn": 2.52, "Zn–Zn": 2.54}, "neighbours": {"Ni": "10 Zn (2 at 2.52, 4 at 2.54 and 4 at 2.60 Å) and 2 Ni at 2.55 Å", "Zn1": "4 Ni at 2.52 Å and 6 Zn (4 at 2.54 and 2 at 2.55 Å)", "Zn2": "6 Zn at 2.54 to 2.77 Å and 4 Ni (2 at 2.54 and 2 at 2.60 Å)"}, "lowest_mixture_of_other_formulas": [{"formula": "Ni16Zn53", "space_group": "Cmce", "share_of_atoms": 0.799, "formation_energy_eV_per_atom": -0.201, "structure_is_from": "the Materials Project"}, {"formula": "NiZn", "space_group": "P4/mmm", "share_of_atoms": 0.201, "formation_energy_eV_per_atom": -0.254, "structure_is_from": "the Materials Project"}], "energy_above_that_mixture_meV_per_atom": 43}, "structure": {"cell": {"a": 8.483, "c": 2.551}, "sites": [["Ni", "4g", 0.1807, 0.6807, 0], ["Zn", "2c", 0, 0.5, 0.5], ["Zn", "8j", 0.0617, 0.2071, 0.5]], "relaxed_in": "r²SCAN", "before_relaxation": {"source": "a calculated one from the Alexandria database", "space_group": "P4/mbm", "cell": {"a": 8.616, "c": 2.588}, "sites": [["Ni", "4g", 0.1805, 0.6805, 0], ["Zn", "2c", 0, 0.5, 0.5], ["Zn", "8j", 0.062, 0.2069, 0.5]]}}, "notes_on_the_results": {"notes": ["The relaxed crystal is itself among the listed phases, one from Alexandria.", "No lower state came from starting with parallel or opposed spins."]}, "run_times": {"relaxation_and_ground_state": ["The learned potential PET-OMat, first guess at the structure, which DFT may not use (14 atoms): 13 s on 4 vCPUs (AMD EPYC).", "r²SCAN single point, 9 runs (14 atoms): from 11 s (162 k-points, light settings) to 33 s (162 k-points, spin-polarised, light settings) on 4 vCPUs (AMD EPYC), summing to 2.8 min.", "r²SCAN single point, 3 runs (28 atoms, spin-polarised, light settings): from 10 s to 12 s (both of those: 90 k-points) on 16 vCPUs (AMD EPYC), summing to 33 s.", "r²SCAN relaxation (14 atoms, 180 k-points, 6 steps): 9 s on 16 vCPUs (AMD EPYC).", "r²SCAN single point with band energies (14 atoms, 256 k-points, bands at 148 k-points): 12 s on 16 vCPUs (AMD EPYC).", "Together these used 26 vCPU-minutes."]}}